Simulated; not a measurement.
{"formula": "PbHf3O8", "space_group": "P2", "property": "band gap", "method": {"name": "HSE06, without phonons or spin–orbit coupling, but for the values that name the coupling", "program": "dft", "known_error": "In our tests on 150 semiconductors to which it gave 1 to 4 eV, HSE06 missed the measured gap by 0.3 eV on average, and was up to about 1 eV too narrow in ionic ones."}, "notes": ["HSE06's band edges were sought on its k-mesh, at points where the ground state's bands lie at or near their edges, and where its own levels pointed to a narrower gap. So a place that symmetry doesn't fix is usually taken from those bands, and is only rough.", "The change that spin–orbit coupling makes to the gap is from HSE06 made self-consistent with it.", "Coordinates of k are in the reciprocal axes of the conventional cell."], "structure": {"cell": {"a": 4.947, "b": 5.796, "c": 5.268, "beta": 90.31}, "sites": [["Pb", "1a", 0, 0, 0], ["Hf", "1b", 0, 0.3672, 0.5], ["Hf", "1c", 0.5, 0.4997, 0], ["Hf", "1d", 0.5, 0.8568, 0.5], ["O", "2e", 0.229, 0.2899, 0.8204], ["O", "2e", 0.2303, 0.0771, 0.3386], ["O", "2e", 0.2748, 0.5732, 0.3234], ["O", "2e", 0.2794, 0.7762, 0.8207]], "relaxed_in": "r²SCAN", "starting_structure": "a calculated one from the Alexandria database"}, "values": {"band_gap_eV": 3.94, "gap_type": "indirect", "valence_top_at": "near k = (0.02, 0.5, −0.23)", "conduction_bottom_at": "Γ", "least_direct_gap_eV": 3.98, "least_direct_gap_at": "Γ", "band_gap_with_spin_orbit_eV": 3.95, "least_direct_gap_with_spin_orbit_eV": 4.0}, "ground_state": {"method": "r²SCAN", "program": "dft", "energy_above_hull_meV_per_atom": 35, "band_gap_eV": 2.89, "band_gap_with_spin_orbit_eV": 2.91, "magnetic_order": "none"}, "run_times": {"this_property": ["HSE06 single point with band energies, 2 runs (12 atoms): 36 s (72 k-points, bands at 8 k-points) and 39 s (36 k-points, bands at 2 k-points) on 16 vCPUs (Intel Xeon).", "HSE06+SOC single point with band energies (12 atoms, 36 k-points, bands at 2 k-points): 3.3 min on 16 vCPUs (Intel Xeon).", "Together these used 73 vCPU-minutes."]}}